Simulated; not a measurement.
{"formula": "BaY2NiO5", "space_group": "Immm", "property": "lattice thermal conductivity", "of": {"temperature_K": 300}, "method": {"name": "the phonons' Boltzmann equation with three-phonon, four-phonon and isotope scattering but none by spins, and wave-like tunnelling between branches, on forces from r²SCAN+U", "program": "The DFT code, phono3py 4.13 and FourPhonon 1.3, with our own scripts for the force constants", "known_error": "In our test of r²SCAN near 300 K on 7 crystals with such strongly damped phonons, it was typically a factor of 1.4 from the measured value, and mostly too low. None of those was a metal or a magnet, or held hydrogen."}, "notes": ["The conductivity is a mean over directions, for the perfect lattice as it is at 0 K, whether or not that survives to this temperature.", "The force constants were fitted to the forces in 66 randomly displaced supercells, with Born charges found by perturbation theory with PBEsol+U, on the crystal as relaxed in that, with a U of 6.2 eV on Ni.", "The strongest bonds set the cubic forces' share, which says little of a loosely held atom.", "The carriers' medians are weighted by the heat that each mode carries, and that of the free path needn't be the product of the other two. These medians follow whichever modes still carry the heat, so more scattering can raise them.", "Branches are counted from the lowest at each wavevector.", "The phonons' mesh has 1,170 wavevectors, and a listed mode's share of the heat is that of all its equivalent wavevectors together. The modes nearest Γ also stand for the longer waves that the mesh misses, so their shares, and those of the lowest frequencies, depend on the mesh.", "Tunnelling between branches is in the conductivity, and is left out of the shares of the heat and of the medians.", "The grains' walls are taken to scatter every phonon. The values by axis within one grain have the bulk crystal's tunnelling.", "The heat capacity and the diffusivity too are the vibrations' alone.", "Wavevectors q are in the reciprocal axes of the conventional cell.", "The remaining notes are on the crystal's structure and ground state.", "A real form can lie above another if it is made at high pressure or temperature. DFT can also misrank two forms, as r²SCAN puts rutile above anatase, and hcp Co above bcc.", "In our tests on oxides of divalent Mn or Ni, the gap in r²SCAN with a U was mostly too narrow, by up to 1.8 eV.", "r²SCAN+U can choose the wrong magnetic order, or give one to a crystal that really has none."], "caution": "Some of these results are doubtful; see the notes after them.", "values": {"conductivity_W_per_m_K": 3.3, "conductivity_by_axis_W_per_m_K": {"a": 4.0, "b": 3.4, "c": 2.7}, "isotopically_pure_conductivity_W_per_m_K": 3.3, "conductivity_in_100_nm_grains_W_per_m_K": 2.8, "conductivity_by_axis_within_one_100_nm_grain_W_per_m_K": {"a": 3.4, "b": 2.8, "c": 2.1}, "frequency_below_which_heat_is_carried_in_100_nm_grains_cm-1": {"50%": 88, "90%": 303}, "percent_of_heat_by_the_lowest_three_branches_in_100_nm_grains": 49, "lattice_thermal_diffusivity_mm2_per_s": 1.3, "isochoric_heat_capacity_MJ_per_m3_K": 2.53, "heat_carriers": {"median_free_path_nm": 7.5, "median_speed_km_per_s": 2.8, "median_lifetime_ps": 3.3, "percent_of_heat_capacity_that_carries_half_the_heat": 2.1}, "frequency_below_which_heat_is_carried_cm-1": {"50%": 73, "90%": 284}, "percent_of_heat_by_frequency_cm-1": {"0 to 50": 31, "50 to 100": 31, "100 to 150": 10, "150 to 200": 8, "200 to 250": 6, "250 to 300": 6, "300 to 350": 2, "350 to 400": 2, "over 400": 4}, "percent_of_heat_by_branch": {"1": 18, "2": 20, "3": 19, "4": 7, "5": 3, "6": 2, "7 to 27": 31}, "modes_that_carry_the_most_heat": [{"branch": 3, "at": "q = (0, 1/9, 0)", "equivalent_wavevectors": 2, "frequency_cm-1": 43, "speed_km_per_s": 6.5, "lifetime_ps": 22, "percent_of_heat": 3.6}, {"branch": 3, "at": "q = (0, 0, 1/5)", "equivalent_wavevectors": 2, "frequency_cm-1": 37, "speed_km_per_s": 6.2, "lifetime_ps": 28, "percent_of_heat": 3.6}, {"branch": 3, "at": "q = (0, 1/9, 1/5)", "equivalent_wavevectors": 4, "frequency_cm-1": 52, "speed_km_per_s": 5.8, "lifetime_ps": 11, "percent_of_heat": 2.2}, {"branch": 2, "at": "q = (1/13, 0, 0)", "equivalent_wavevectors": 2, "frequency_cm-1": 27, "speed_km_per_s": 3.9, "lifetime_ps": 28, "percent_of_heat": 1.8}, {"branch": 3, "at": "q = (1/13, 0, 0)", "equivalent_wavevectors": 2, "frequency_cm-1": 45, "speed_km_per_s": 5.8, "lifetime_ps": 12, "percent_of_heat": 1.7}, {"branch": 2, "at": "q = (0, 1/9, 1/5)", "equivalent_wavevectors": 4, "frequency_cm-1": 33, "speed_km_per_s": 3.6, "lifetime_ps": 20, "percent_of_heat": 1.6}, {"branch": 1, "at": "q = (0, 1/9, 0)", "equivalent_wavevectors": 2, "frequency_cm-1": 17, "speed_km_per_s": 2.5, "lifetime_ps": 59, "percent_of_heat": 1.4}, {"branch": 1, "at": "q = (1/13, 1/9, 1/5)", "equivalent_wavevectors": 8, "frequency_cm-1": 36, "speed_km_per_s": 3.1, "lifetime_ps": 12, "percent_of_heat": 1.4}], "heat_capacity_weighted_anharmonic_linewidth_percent_of_frequency": 4.5, "cubic_forces_at_classical_thermal_displacements_percent_of_harmonic": 14, "four_phonon_percent_of_heat_carrying_phonons_scattering": 12, "tunnelling_percent_of_conductivity": 15}, "structure": {"cell": {"a": 3.772, "b": 5.761, "c": 11.346}, "sites": [["Ba", "2a", 0, 0, 0], ["Y", "4j", 0.5, 0, 0.297], ["Ni", "2c", 0.5, 0.5, 0], ["O", "2d", 0.5, 0, 0.5], ["O", "8l", 0, 0.2404, 0.3508]], "relaxed_in": "r²SCAN+U (U = 2.4 eV on Ni)", "starting_structure": "a measured one from the Crystallography Open Database"}, "ground_state": {"method": "r²SCAN+U", "program": "dft", "energy_above_hull_meV_per_atom": 9, "magnetic_order": "antiferromagnetic"}, "notes_on_the_results": {"notes": ["The forces are those of the antiferromagnetic state that was calculated, at 0 K. Its spins then have less symmetry than the crystal, so the fit averages the force constants over their domains, and misses the harmonic forces by 0.5%. Heat that the spins carry is left out, and so is their scattering of phonons. That scattering would lower the lattice's part, above all where the spins are disordered. In our test at 300 K, MnF₂, MnO and MnTe, and NiO and Fe₂O₃ with a U, came out at 0.7 to 1.4 times their measured conductivities, but Cr₂O₃ at 3.4 times.", "The conductivity would be 14% higher without four-phonon scattering, and 1% lower in the relaxation-time approximation.", "Our own correction for the longest sound waves, which phono3py's mesh samples poorly, gives 10% of the conductivity.", "Tunnelling isn't calculated again for the mean values without four-phonon scattering, with one isotope of each element and in grains, but is held at 0.50 W/(m K).", "By the fitted force constants, the lowest optical mode at Γ is 51 cm⁻¹, moving the atoms mostly along a, with 69% of its kinetic energy on Ba and 19% on Y; and the lowest mode of the waves that double the cell, at the zone-boundary point q = (0, 0, 1), is 40 cm⁻¹, moving the atoms mostly along a, with 99% of its kinetic energy on Ba. Under 40 cm⁻¹ the fit can be off by tens of cm⁻¹, and can hide a weak instability.", "At 300 K its phonons are strongly damped. Heat then also shifts their frequencies, which is left out, and can change the value by a third or more.", "A separate calculation of its harmonic spectrum, by frozen waves, found no imaginary mode at its own wavevectors.", "The remaining notes are on the crystal's structure and ground state.", "The crystal lies 9 meV per atom above another structure of this formula, one built by analogy with a form of BaY₂CoO₅, in space group Pnma."]}, "run_times": {"this_property": ["Drawing of randomly displaced supercells: 2 s on 4 vCPUs (Intel Xeon).", "r²SCAN+U single point, 70 runs (spin-polarised): from 13 s (54 atoms, 4 k-points) to 68 s (54 atoms, 6 k-points) on 16 vCPUs, summing to 36 min.", "PBEsol+U single point (18 atoms, 36 k-points, spin-polarised): 15 s on 4 vCPUs (AMD EPYC).", "PBEsol+U single point (18 atoms, 200 k-points, spin-polarised): 16 s on 16 vCPUs (AMD EPYC).", "PBEsol+U relaxation (18 atoms, 36 k-points, spin-polarised, 6 steps): 9 s on 16 vCPUs (AMD EPYC).", "PBEsol+U single point with band energies, 2 runs (18 atoms, 200 k-points, spin-polarised): 32 s (bands at 93 k-points) and 37 s (bands at 29 k-points) on 16 vCPUs (AMD EPYC).", "PBEsol+U DFPT permittivity and Born charges with their ground state (18 atoms, 72 k-points, 288-point k-mesh for the field's response in a reduced basis, spin-polarised): 4.1 min on 16 vCPUs (AMD EPYC).", "phono3py and FourPhonon, phonon Boltzmann transport with three-phonon scattering and randomly sampled four-phonon processes, after a fit of force constants to given forces (9 atoms, 1,170 three-phonon q-points): 4.3 min on 16 vCPUs (AMD EPYC).", "Together these used 12 vCPU-hours."]}}